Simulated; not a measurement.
{"formula": "NiInGaO4", "space_group": "Imma", "property": "refractive index and optical absorption", "method": {"name": "r²SCAN+U by independent particles, moved to HSE06's gap, without excitons, local fields, phonons or spin–orbit coupling", "program": "dft", "known_error": "We have no test on magnets, and in our tests on 54 other crystals with direct gaps over 1.2 eV, it missed the refractive index measured below the gap by 3% on average."}, "notes": ["In a magnet one shift for all transitions is crude, and those within an ion's own shell, which colour many such crystals, are missing.", "Spin–orbit coupling, which is left out, may change the gap and this spectrum.", "The onsets share the error of HSE06's gap. In our tests on 44 magnetic insulators of 3d metals, HSE06 missed the measured gap, mostly an edge of absorption, by 0.7 eV on average, and was usually too wide.", "The remaining notes are on the crystal's structure and ground state.", "In our tests on oxides of divalent Mn or Ni, the gap in r²SCAN with a U was mostly too narrow, by up to 1.8 eV.", "r²SCAN+U can choose the wrong magnetic order, or give one to a crystal that really has none."], "values": {"refractive_index_at_long_wavelengths": 1.97, "electronic_permittivity": 3.87, "refractive_index_at_589_nm": 2.01, "refractive_index_at_589_nm_by_polarisation": {"along a": 2.0, "along b": 2.03, "along c": 2.01}, "birefringence_at_long_wavelengths": 0.028, "birefringence_at_589_nm": 0.029, "abbe_number": 29, "onset_of_direct_absorption_at_1_per_μm_eV": 3.94, "onset_above_band_gap_eV": 1.07, "onset_of_direct_absorption_at_10_per_μm_eV": 4.63, "direct_absorption_at_589_nm_per_μm": 0, "efficiency_of_an_ideal_solar_cell_0.5_μm_thick_by_direct_absorption_percent": 0.4}, "structure": {"cell": {"a": 5.998, "b": 6.157, "c": 8.508}, "sites": [["Ni", "4c", 0.25, 0.25, 0.25], ["In", "4a", 0, 0, 0], ["Ga", "4e", 0, 0.25, 0.6275], ["O", "8h", 0, 0.0074, 0.2524], ["O", "8i", 0.2499, 0.25, 0.4945]], "relaxed_in": "r²SCAN+U (U = 2.4 eV on Ni)", "starting_structure": "a calculated one from the Alexandria database"}, "ground_state": {"method": "r²SCAN+U", "program": "dft", "energy_above_hull_meV_per_atom": 43, "magnetic_order": "antiferromagnetic"}, "notes_on_the_results": {"notes": ["Every transition is moved up by 1.03 eV, which makes the least direct gap 2.87 eV, as in HSE06. That is also its band gap.", "The transition across r²SCAN+U's least direct gap is forbidden or nearly so: its Kane energy 2|p|²/m is under 0.01 eV. The first transition at that point whose mean Kane energy is 1 eV or more lies 1.05 eV higher.", "Direct absorption that is under 1 per μm, but can still matter in a thick piece, begins at the least direct gap of 2.87 eV.", "Some polarisation reaches 1 per μm at 3.90 eV, and at 4.16 eV all of them do, a spread of 0.26 eV. By axis, it is first reached at 3.90 eV along a, 4.14 eV along b and 4.16 eV along c.", "Up to 10 eV, the mean ε₂, smoothed by 0.1 eV, has a peak of 3.1 at 7.9 eV.", "Sunlight (AM1.5G) offers 2.6 mA/cm² above the band gap of 2.87 eV, of which a film 500 nm thick on a mirror, with no reflection at its front, absorbs 0.2. With only the radiative loss of a perfect absorber with that gap, a film's efficiency would be 0.4%."]}, "run_times": {"this_property": ["HSE06 single point with band energies (28 atoms, 24 k-points, bands at 4 k-points, spin-polarised): 69 s on 16 vCPUs (AMD EPYC).", "r²SCAN+U single point with independent-particle optics (28 atoms, 144 k-points, 72-point k-mesh for the optics, 229 bands, k·p interpolation between the k-points, spin-polarised): 97 s on 16 vCPUs (AMD EPYC).", "r²SCAN+U single point with independent-particle optics (28 atoms, 144 k-points, 1 k-point for the optics, 58 empty bands, spin-polarised): 65 s on 16 vCPUs (AMD EPYC).", "Together these used 62 vCPU-minutes."]}}